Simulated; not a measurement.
{"material": "amorphous Mg₀.₆Hf₀.₄O₁.₄ on SiGe", "family": "amorphous insulators on silicon, germanium and other cubic channels", "design": {"channel": "SiGe", "host": "Mg", "guest": "Hf", "share": 0.4, "nitrogen": 0}, "what": "one cell of amorphous Mg₀.₆Hf₀.₄O₁.₄", "formula": "Hf19Mg28O66", "method": "Quenched from the melt with the learned potential PET-MAD, which also gave the vibrations, and relaxed with its cell in r²SCAN (our DFT code). The gap with vibrations is from one snapshot, so its difference from the gap at rest is noisy. A gap is at Γ. It passes over one filled level for every 20 anions, and up to as many empty ones that are spread over fewer than ten atoms. The optical permittivity is from r²SCAN in VASP.", "check_against_measurements": {"summary": "This method failed its check, against internal photoemission from one group on 12 channels and photoemission from seven groups on silicon. Between channels, a change in the insulator's conduction edge over the channel's valence edge was 0.68 eV off (root mean square), where 0.5 was allowed and predicting no change gives 0.70. A change of insulator was 0.69 eV off for electrons, against 0.64, and 0.87 for holes, against 0.92. Without silica, both were about twice as far off as predicting no change. Against internal photoemission, the conduction edges of insulators other than silica lay 0.5 eV too low on silicon, on average, and 0.5 eV too high on germanium. Barriers for holes were 0.7 eV too high on average, and Al₂O₃'s and HfO₂'s on silicon 0.9 to 2.3 eV too high. Nine of the alloy channels weren't compared, SiGe among them. The channel's gap, which the barrier for electrons subtracts, is unchecked, as are the density, the permittivity and the bonds.", "properties": {}}, "caveats": ["By our own rule, a cell is partly crystallised if its cations' strongest Bragg peak is over half a perfect crystal's. Glassy ones have 0.15 to 0.4 of it, and some lie between.", "The hybrid's gaps of these glasses can miss those of real films by about 2 eV either way. Silica's is 9.9 eV against a measured 8.9 (Afanas'ev and Stesmans, 2000)."], "quench_ps": 13.8, "partly_crystallised": false, "density_g_cm3": 6.107, "optical_permittivity_zz": 3.437, "gap_ev": {"r2scan": 4.086, "hse06": 5.091, "dielectric_dependent_pbe0": 6.21, "dielectric_dependent_pbe0_with_vibrations": 6.016}, "cations": {"Hf": {"anions_around": 6.158, "median_bond_angstrom": 2.117}, "Mg": {"anions_around": 4.75, "median_bond_angstrom": 2.033}}, "largest_force_left_ev_angstrom": 0.033, "structure_from_learned_potential": {"lattice_angstrom": [[11.175, 0.0, 0.0], [0.0, 11.175, 0.0], [0.0, 0.0, 11.175]], "sites_fractional": [["O", 0.6791, 0.0219, 0.2688], ["O", 0.8241, 0.1598, 0.9523], ["O", 0.2349, 0.2482, 0.9441], ["Hf", 0.5349, 0.1961, 0.6819], ["O", 0.6139, 0.3051, 0.1892], ["Mg", 0.2942, 0.937, 0.2726], ["Mg", 0.7663, 0.7937, 0.8469], ["O", 0.2207, 0.3905, 0.7478], ["Mg", 0.7423, 0.3787, 0.274], ["Mg", 0.3411, 0.9805, 0.6587], ["Mg", 0.6055, 0.9944, 0.9262], ["O", 0.3633, 0.2636, 0.1233], ["O", 0.0238, 0.4624, 0.6372], ["O", 0.8596, 0.3542, 0.4386], ["O", 0.3557, 0.6094, 0.7365], ["Mg", 0.103, 0.0675, 0.4437], ["Hf", 0.1653, 0.4263, 0.9166], ["Mg", 0.8381, 0.5586, 0.0521], ["O", 0.2408, 0.9421, 0.8129], ["Mg", 0.6577, 0.4462, 0.8548], ["O", 0.6372, 0.4641, 0.3952], ["Hf", 0.0612, 0.278, 0.6792], ["Hf", 0.0869, 0.8072, 0.4944], ["Hf", 0.1813, 0.57, 0.66], ["O", 0.5186, 0.3337, 0.8111], ["O", 0.4268, 0.1259, 0.342], ["O", 0.0847, 0.1092, 0.7544], ["O", 0.0055, 0.3328, 0.8521], ["Hf", 0.0625, 0.93, 0.7391], ["O", 0.7002, 0.953, 0.5155], ["O", 0.862, 0.2442, 0.1957], ["O", 0.053, 0.8767, 0.9288], ["Hf", 0.7318, 0.8591, 0.1691], ["O", 0.8221, 0.7112, 0.1453], ["O", 0.3906, 0.1312, 0.7742], ["O", 0.8214, 0.6, 0.4946], ["Mg", 0.026, 0.6951, 0.9486], ["O", 0.7758, 0.4585, 0.7273], ["Hf", 0.2026, 0.1831, 0.1184], ["O", 0.1019, 0.718, 0.1078], ["O", 0.8655, 0.6549, 0.893], ["Hf", 0.5588, 0.0081, 0.4097], ["O", 0.94, 0.1251, 0.3987], ["O", 0.3651, 0.384, 0.3406], ["O", 0.2282, 0.5322, 0.2172], ["Mg", 0.2998, 0.7734, 0.7835], ["Mg", 0.8153, 0.1219, 0.7759], ["Hf", 0.7911, 0.7931, 0.5086], ["Hf", 0.7333, 0.4429, 0.5587], ["O", 0.436, 0.8292, 0.6752], ["O", 0.9013, 0.211, 0.6558], ["O", 0.7547, 0.9193, 0.997], ["Mg", 0.2246, 0.8974, 0.9885], ["O", 0.1675, 0.9616, 0.5738], ["Hf", 0.3153, 0.2422, 0.4295], ["Mg", 0.4235, 0.2365, 0.9376], ["O", 0.9342, 0.7706, 0.3769], ["O", 0.4186, 0.6233, 0.3959], ["Mg", 0.9779, 0.5143, 0.4757], ["Mg", 0.3925, 0.4287, 0.7094], ["O", 0.5879, 0.8315, 0.8508], ["O", 0.1648, 0.2206, 0.5356], ["Mg", 0.6859, 0.2441, 0.0445], ["O", 0.1475, 0.7579, 0.6795], ["Mg", 0.5017, 0.1786, 0.1833], ["Hf", 0.0005, 0.285, 0.3177], ["O", 0.4853, 0.0502, 0.5723], ["O", 0.4612, 0.6042, 0.1407], ["O", 0.7735, 0.3954, 0.9901], ["O", 0.6705, 0.2646, 0.5715], ["O", 0.0769, 0.3221, 0.1495], ["Mg", 0.8136, 0.6374, 0.3079], ["O", 0.1701, 0.1785, 0.3096], ["Hf", 0.4733, 0.4727, 0.4624], ["O", 0.8758, 0.4938, 0.2291], ["Mg", 0.597, 0.9241, 0.6745], ["O", 0.0396, 0.1315, 0.0304], ["O", 0.2995, 0.4863, 0.5483], ["Mg", 0.3842, 0.4348, 0.163], ["O", 0.3256, 0.7798, 0.2137], ["O", 0.3011, 0.4936, 0.0016], ["O", 0.4479, 0.8863, 0.3662], ["Mg", 0.2343, 0.5304, 0.3877], ["Mg", 0.8203, 0.1927, 0.5116], ["O", 0.4288, 0.2997, 0.5614], ["O", 0.1332, 0.9073, 0.347], ["Hf", 0.9227, 0.9995, 0.9861], ["O", 0.0826, 0.4309, 0.3672], ["Mg", 0.8421, 0.0828, 0.2607], ["O", 0.6809, 0.763, 0.3422], ["O", 0.0073, 0.4865, 0.018], ["O", 0.5672, 0.8194, 0.1232], ["O", 0.1221, 0.6325, 0.4856], ["O", 0.9442, 0.8572, 0.5943], ["Mg", 0.9278, 0.5111, 0.7961], ["Hf", 0.4899, 0.7301, 0.2719], ["Mg", 0.233, 0.1174, 0.8346], ["Hf", 0.5332, 0.6783, 0.7228], ["O", 0.9079, 0.9511, 0.1674], ["Hf", 0.936, 0.2997, 0.0206], ["O", 0.3325, 0.7607, 0.9575], ["O", 0.5492, 0.1341, 0.014], ["Mg", 0.0182, 0.8239, 0.2267], ["O", 0.5598, 0.52, 0.619], ["O", 0.2549, 0.0129, 0.1152], ["O", 0.1089, 0.5825, 0.8339], ["Mg", 0.5128, 0.7195, 0.9873], ["Hf", 0.275, 0.6547, 0.0983], ["O", 0.8871, 0.9611, 0.8041], ["O", 0.6466, 0.0744, 0.7631], ["Mg", 0.057, 0.503, 0.1907], ["O", 0.5768, 0.5988, 0.8745], ["O", 0.6938, 0.7572, 0.6583]]}, "structure_after_r2scan": {"lattice_angstrom": [[10.968, 0.136, 0.107], [0.136, 11.191, -0.133], [0.107, -0.133, 11.365]], "sites_fractional": [["O", 0.6716, 0.0228, 0.2628], ["O", 0.8219, 0.1633, 0.9505], ["O", 0.2332, 0.2499, 0.95], ["Hf", 0.5293, 0.1946, 0.6799], ["O", 0.594, 0.3229, 0.1719], ["Mg", 0.2914, 0.9343, 0.2639], ["Mg", 0.7711, 0.7971, 0.8426], ["O", 0.2255, 0.3883, 0.7506], ["Mg", 0.7303, 0.3802, 0.2625], ["Mg", 0.3352, 0.9784, 0.6618], ["Mg", 0.6172, 0.0036, 0.917], ["O", 0.3648, 0.2518, 0.1269], ["O", 0.0236, 0.459, 0.6439], ["O", 0.8648, 0.351, 0.4457], ["O", 0.3538, 0.6055, 0.7304], ["Mg", 0.1076, 0.0641, 0.4427], ["Hf", 0.1685, 0.4283, 0.919], ["Mg", 0.84, 0.5619, 0.053], ["O", 0.238, 0.9364, 0.8165], ["Mg", 0.6558, 0.4501, 0.8525], ["O", 0.6327, 0.4516, 0.3953], ["Hf", 0.0677, 0.2747, 0.6847], ["Hf", 0.0885, 0.8045, 0.4924], ["Hf", 0.1777, 0.5695, 0.6626], ["O", 0.5185, 0.3338, 0.8106], ["O", 0.4361, 0.143, 0.3492], ["O", 0.0865, 0.1088, 0.7576], ["O", 0.0072, 0.3364, 0.8577], ["Hf", 0.0594, 0.9286, 0.7373], ["O", 0.6991, 0.9509, 0.5104], ["O", 0.8496, 0.2428, 0.1988], ["O", 0.0433, 0.8772, 0.9179], ["Hf", 0.7418, 0.8547, 0.169], ["O", 0.8588, 0.7165, 0.1512], ["O", 0.3872, 0.1303, 0.7799], ["O", 0.8192, 0.596, 0.4896], ["Mg", 0.0251, 0.6985, 0.9516], ["O", 0.772, 0.462, 0.7224], ["Hf", 0.2029, 0.1812, 0.1214], ["O", 0.1247, 0.7546, 0.0836], ["O", 0.8623, 0.6541, 0.8968], ["Hf", 0.5541, 0.0125, 0.4113], ["O", 0.9389, 0.12, 0.3964], ["O", 0.3583, 0.3993, 0.3342], ["O", 0.1761, 0.5989, 0.2392], ["Mg", 0.2968, 0.7691, 0.7864], ["Mg", 0.8174, 0.127, 0.7753], ["Hf", 0.7928, 0.792, 0.5068], ["Hf", 0.7296, 0.4393, 0.5561], ["O", 0.4345, 0.8257, 0.6768], ["O", 0.9049, 0.2132, 0.6577], ["O", 0.755, 0.9185, 0.0011], ["Mg", 0.2154, 0.8814, 0.9955], ["O", 0.1655, 0.9579, 0.5741], ["Hf", 0.3099, 0.2587, 0.4287], ["Mg", 0.4221, 0.2325, 0.9351], ["O", 0.9383, 0.7708, 0.3791], ["O", 0.4213, 0.6427, 0.4109], ["Mg", 0.9789, 0.5047, 0.4846], ["Mg", 0.3956, 0.4273, 0.7038], ["O", 0.5919, 0.8433, 0.846], ["O", 0.1632, 0.2179, 0.5352], ["Mg", 0.681, 0.2529, 0.0348], ["O", 0.1455, 0.7567, 0.6812], ["Mg", 0.5096, 0.1686, 0.1828], ["Hf", 0.9947, 0.2797, 0.3201], ["O", 0.4811, 0.0457, 0.5761], ["O", 0.4566, 0.5847, 0.1705], ["O", 0.7725, 0.4002, 0.9876], ["O", 0.6704, 0.2619, 0.5734], ["O", 0.069, 0.3177, 0.1546], ["Mg", 0.8257, 0.6378, 0.3093], ["O", 0.1714, 0.1757, 0.3096], ["Hf", 0.4661, 0.485, 0.4588], ["O", 0.8653, 0.4893, 0.2256], ["Mg", 0.5959, 0.9241, 0.6735], ["O", 0.04, 0.1321, 0.026], ["O", 0.2912, 0.4788, 0.5416], ["Mg", 0.4294, 0.412, 0.1643], ["O", 0.3484, 0.7881, 0.1964], ["O", 0.2957, 0.4815, 0.0271], ["O", 0.4472, 0.8929, 0.3606], ["Mg", 0.2238, 0.5345, 0.3849], ["Mg", 0.8243, 0.1893, 0.5165], ["O", 0.427, 0.2982, 0.5598], ["O", 0.137, 0.902, 0.3474], ["Hf", 0.9214, 0.0007, 0.9857], ["O", 0.0853, 0.4215, 0.3676], ["Mg", 0.8385, 0.0815, 0.2606], ["O", 0.6871, 0.7618, 0.3368], ["O", 0.0126, 0.4893, 0.0256], ["O", 0.5888, 0.7859, 0.1195], ["O", 0.1126, 0.6276, 0.4961], ["O", 0.9421, 0.8555, 0.5941], ["Mg", 0.924, 0.51, 0.7964], ["Hf", 0.4975, 0.7277, 0.2734], ["Mg", 0.228, 0.1083, 0.8509], ["Hf", 0.5342, 0.6769, 0.7167], ["O", 0.9129, 0.9536, 0.1644], ["Hf", 0.9366, 0.2991, 0.0208], ["O", 0.3381, 0.7491, 0.9553], ["O", 0.5537, 0.1353, 0.0116], ["Mg", 0.0244, 0.814, 0.2223], ["O", 0.5548, 0.5178, 0.6147], ["O", 0.2544, 0.0108, 0.1094], ["O", 0.1096, 0.5827, 0.8374], ["Mg", 0.5174, 0.741, 0.9711], ["Hf", 0.2822, 0.6502, 0.1061], ["O", 0.8795, 0.9632, 0.8021], ["O", 0.6484, 0.0784, 0.7575], ["Mg", 0.0493, 0.494, 0.1965], ["O", 0.575, 0.6061, 0.8679], ["O", 0.6937, 0.7555, 0.6534]]}, "run_times": ["r²SCAN and HSE06 on the channel's crystal in our DFT code (8 atoms): 40 s on 16 vCPUs (AMD EPYC).", "melt, quench and vibrations of the glass with PET-MAD, 6 runs (113 atoms): 3,678 to 3,972 s each on 4 vCPUs (AMD EPYC).", "r²SCAN relaxation of the glass in our DFT code, 6 runs (113 atoms): 161 to 482 s each on 16 vCPUs (AMD EPYC, Intel Xeon).", "levels of the glass in our DFT code, once with HSE06 and twice with dielectric-dependent PBE0, 6 runs (113 atoms): 420 to 601 s each on 16 vCPUs (AMD EPYC).", "melt and quench of the insulator on the channel with PET-MAD, 10 runs (236 atoms): 1,159 to 1,449 s each on 16 vCPUs (AMD EPYC).", "r²SCAN relaxation of the stack in our DFT code, 10 runs (236 atoms): 202 to 686 s each on 16 vCPUs (AMD EPYC, Intel Xeon)."]}